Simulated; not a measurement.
{"formula": "Ba2LaRu3O12", "space_group": "C2/m", "property": "magnetic ground state among collinear orders", "method": {"name": "r²SCAN", "program": "dft", "known_error": "On oxides and halides that come out as metals without a U in our tests, it told rightly whether a magnet has a net moment or is an antiferromagnet in 25 of 44, and gave moments to 32 of 38 that have no magnetic order. Its competing phases and elements may have used any of our builds. Put on one zero, their energies agreed within 0.13 meV per atom in nine of ten, but about one magnetic run in fifty ended in another state."}, "notes": ["The moments are spins alone, and a site's is that within a sphere whose radius is about 0.4 of its atom's shortest bond. That holds only a third to three quarters of a 4d or 5d ion's spin.", "A label such as Ru2 counts that element's sites, in the structure's order.", "Without a U, r²SCAN can turn an insulating oxide or halide with moments into a metal.", "r²SCAN can give a metal moments that are too large, or that the real one lacks, and can choose the wrong order."], "caution": "Some of these results are doubtful; see the notes after them.", "structure": {"cell": {"a": 11.963, "b": 7.252, "c": 6.742, "beta": 122.88}, "sites": [["Ba", "4i", 0.3818, 0, 0.6095], ["La", "2a", 0, 0, 0], ["Ru", "2c", 0, 0, 0.5], ["Ru", "4e", 0.25, 0.25, 0], ["O", "4i", 0.1469, 0, 0.5089], ["O", "4i", 0.3101, 0, 0.0218], ["O", "8j", 0.065, 0.1936, 0.7492], ["O", "8j", 0.1958, 0.2037, 0.2136]], "relaxed_in": "r²SCAN", "starting_structure": "a calculated one from the Alexandria database"}, "values": {"magnetic_order": "antiferromagnetic", "kind_of_order_is_decided_in_this_method": true, "net_moment_μB_per_formula_unit": 0.0, "site_moments_μB": {"Ru2": [1.22, -1.22], "O3": [0.03, -0.03], "O4": [0.14, -0.14]}, "list_of_orders": [{"order": "the ground state's order (spins opposed in all of the Ru2–Ru2 pairs at 3.63 Å, all at 5.98 Å and all at 6.12 Å)", "energy_meV_per_magnetic_atom": -40}, {"order": "spins opposed in all of the Ru2–Ru2 pairs at 3.63 Å, none at 5.98 Å and all at 6.12 Å", "energy_meV_per_magnetic_atom": -25}, {"order": "spins opposed in all of the Ru2–Ru2 pairs at 3.63 Å, none at 5.98 Å and none at 6.12 Å", "energy_meV_per_magnetic_atom": -21}, {"order": "spins opposed in none of the Ru2–Ru2 pairs at 3.63 Å, all at 5.98 Å and none at 6.12 Å", "energy_meV_per_magnetic_atom": -2.1}, {"order": "parallel spins", "energy_meV_per_magnetic_atom": 0}]}, "ground_state": {"method": "r²SCAN", "program": "dft", "energy_above_hull_meV_per_atom": 60}, "notes_on_the_results": {"notes": ["By their coarse meshes of k-points, the list's energies can be several meV off. The list's structure is the one to which the ground state's order relaxed, which favours that order. Once they have relaxed too, others can lie far closer to it.", "The crystal's relaxation began in space group R-3m with 18 atoms in the primitive cell, and didn't keep that symmetry.", "Spins are opposed in all of the Ru2–Ru2 pairs at 3.63 Å. The spins form alternating (110) layers, 2.9 Å apart. The pairs that O bridges at over 140° are Ru–O–Ru at 3.63 Å (141°), all opposed.", "This is the lowest state found from 22 collinear starts. The list's distances and energies, per magnetic atom, are from rougher runs with fewer k-points, on one structure close to the final one. With the two compared states relaxed and with the full k-points, this state lies 22 meV per magnetic atom below parallel spins. The list leaves out further states. The atoms that count as magnetic here are 2/3 of the Ru.", "The ground state leaves out spin–orbit coupling, which is strong on Ru, and can change or remove the moments, and with them the order and any gap."]}}